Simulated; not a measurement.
{"formula": "Rh2S3", "space_group": "R-3c", "property": "Bader charges", "method": {"name": "r²SCAN, with Bader's analysis of the density", "program": "our DFT code", "known_error": "In our tests on over 100 crystals, our DFT code's and VASP's mean charges of an element differed by 0.01 e in the median, and by about 0.3 e at most, in perchlorates, where our DFT code's match a calculation with all the electrons."}, "notes": ["A Bader charge is not an oxidation state: in a salt it's usually smaller, and in an alloy it also counts how the atoms share the space.", "Our own script averages the atoms' charges, and gives any maximum of the density on a bond between two like atoms of a non-metal or metalloid to those atoms."], "structure": {"cell": {"a": 5.98, "c": 15.823}, "sites": [["Rh", "12c", 0, 0, 0.1502], ["S", "18e", 0.3003, 0, 0.25]], "relaxed_in": "r²SCAN", "starting_structure": "a calculated one from the Materials Project"}, "values": {"mean_charges_e": {"Rh": 0.62, "S": -0.41}, "mean_basin_volumes_Å3": {"Rh": 14.1, "S": 17.8}}, "ground_state": {"method": "r²SCAN", "program": "our DFT code", "energy_above_hull_meV_per_atom": 0, "magnetic_order": "none"}, "notes_on_the_results": {"notes": ["The remaining notes are on the crystal's structure and ground state.", "At its size, the gap in r²SCAN is typically 20 to 40% too narrow, by our tests, and can be under half the real one."]}, "run_times": {"this_property": ["Our DFT code, r²SCAN single point with Bader charges (10 atoms, 320 k-points): 17 s on 4 vCPUs (AMD EPYC)."]}}